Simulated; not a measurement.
{"material": "amorphous Si₇₈Zr₂₂ oxynitride with 29% N", "nominal_atomic_percent": {"N": 18.44, "O": 45.15, "Si": 28.4, "Zr": 8.01}, "how_its_cells_were_made": "The learned potential PET-MAD-S 1.6 cooled 6 melts of about 98 atoms (starting temperature 3600 to 4500 K) at 79 to 98 K/ps, with its pressure corrected to DFT's, to 45% of their starting temperature, and then to 300 K in a few ps. VASP, in r²SCAN+rVV10 without spin, then relaxed each glass's atoms and volume at 0 K. Springs kept the hot anions from pairing. So fast a quench leaves more disorder than a real glass has, and the composition may really crystallise or unmix.", "cell": "Number 1 of 6. One cell's values scatter about the glass's.", "atoms_in_the_cell": {"N": 18, "O": 45, "Si": 28, "Zr": 8}, "structure": {"method": "A learned potential's quench, last relaxed in r²SCAN+rVV10 by our DFT code.", "cubic_cell_side_angstrom": 11.022, "positions_angstrom": {"N": [[10.42, 4.76, 8.97], [8.31, 0.69, 10.22], [2.54, 6.47, 1.16], [10.13, 9.79, 3.49], [1.1, 4.11, 0.25], [3.98, 11.01, 9.43], [4.35, 10.1, 3.42], [5.24, 3.1, 4.55], [2.3, 4.32, 6.6], [8.77, 3.05, 7.37], [8.02, 3.55, 9.81], [8.63, 7.43, 3.21], [8.1, 2.67, 4.46], [3.88, 9.08, 0.69], [6.14, 1.79, 9.02], [3.84, 2.3, 11.02], [10.44, 10.67, 10.86], [4.59, 8.96, 7.59]], "O": [[5.16, 0.3, 5.59], [6.62, 2.01, 6.54], [0.24, 1.16, 3.84], [0.56, 3.74, 4.63], [8.33, 9.57, 1.15], [0.23, 6.27, 5.6], [4.69, 1.68, 2.52], [3.74, 4.11, 2.33], [1.77, 10.13, 4.49], [6.92, 4.56, 6.05], [1.26, 10.55, 1.93], [1.78, 0.61, 10.59], [7.59, 6.03, 8.1], [0.24, 7.21, 2.76], [6.08, 9.6, 9.85], [5.72, 6.76, 6.09], [5.34, 10.9, 0.95], [3.22, 6.7, 7.38], [1.35, 8.87, 10.85], [10.14, 8.27, 8.96], [2.36, 2.22, 8.64], [5.93, 8.28, 2.33], [2.69, 2.29, 3.99], [8.97, 0.66, 5.87], [10.06, 10.89, 8.1], [4.76, 4.57, 8.09], [6.09, 8.95, 5.14], [2.43, 4.94, 9.24], [8.19, 6.88, 5.59], [1.37, 1.79, 6.17], [6.55, 2.16, 0.71], [9.04, 1.06, 1.77], [10.45, 2.11, 9.36], [3.45, 7.54, 9.78], [0.68, 6.65, 9.93], [1.74, 8.66, 8.26], [9.09, 6.81, 0.22], [7.57, 10.16, 7.41], [3.61, 8.25, 5.25], [9.75, 9.11, 6.17], [2.56, 8.2, 2.97], [6.74, 5.15, 3.52], [2.13, 5.73, 3.96], [3.96, 2.12, 6.76], [7.02, 10.88, 3.66]], "Si": [[4.91, 9.47, 1.96], [9.09, 10.35, 6.93], [3.3, 8.09, 8.24], [3.04, 9.21, 4.09], [4.04, 2.92, 3.32], [8.9, 10.96, 0.61], [7.28, 2.06, 10.27], [0.66, 8.17, 9.37], [5.05, 1.62, 0.96], [9.88, 0.61, 9.52], [1.3, 5.08, 5.25], [1.83, 6.76, 2.71], [1.2, 2.26, 4.62], [5.17, 1.93, 5.76], [5.71, 10.38, 4.4], [4.71, 10.06, 10.56], [0.83, 4.96, 9.87], [9.48, 3.34, 8.87], [6.83, 3.85, 4.48], [7.17, 6.11, 6.55], [4.95, 8.21, 6.16], [2.86, 7.81, 0.25], [3.28, 5.14, 7.81], [3.05, 1.34, 9.86], [0.58, 10.57, 3.43], [2.44, 2.62, 7.07], [0.99, 10.52, 0.35], [8.29, 2.19, 6.08]], "Zr": [[5.87, 10.81, 8.27], [6.82, 7.13, 3.76], [6.64, 3.56, 8.15], [9.6, 8.1, 1.67], [8.85, 0.65, 3.63], [10.03, 7.72, 4.77], [2.97, 4.31, 0.45], [9.26, 6.46, 9.37]]}}, "density": {"method": "The volume that VASP's r²SCAN+rVV10 gave after the learned potential's quench.", "known_error": "It was 4% from the measured density (root mean square) in 45 oxide glasses and dense films.", "g_per_cm3": 3.09}, "thermal_conductivity": {"method": "Calculated by the harmonic theory of Allen and Feldman, in r²SCAN+rVV10 without spin, by our plane-wave PAW DFT code. That relaxed the cell's atoms again at its volume, to 0.003 eV/Å, and found its force constants by perturbation theory, at 500 eV and Γ. They were interpolated to 4×4×4 wavevectors, with the long-ranged forces of the Born charges. A mode's diffusivity sums its couplings to the others by the heat flux, and we gave that sum's delta function a Gaussian's standard deviation of 1.5 meV, which is four spacings of the lower half of the modes. The modes have Bose–Einstein statistics, and the structure is frozen at every temperature. Anharmonicity, the long free paths of sound waves, any electrons' heat and a film's interfaces are left out.", "known_error": "It usually reads low, and it failed its check on films. For about 55 bulk oxide glasses at room temperature, it gave a median 0.8 of the measured value, and 0.65 to 1.1 for eight in ten. About a quarter of those were measured as diffusivities, which we multiplied by our own heat capacities. For 19 oxide and nitride films the median was 0.8 too, but that range was 0.5 to 1.6, and it predicted the changes between one laboratory's films no better than assuming none. In–Zn and In–Ga–Zn oxides read 0.45 to 0.75, and no oxide of Hf or Zr could be checked. Other temperatures are nearly unchecked, and the cold values can be much lower still, as Si₃N₄'s was at 100 K.", "at_300_k_w_per_m_k": 0.809, "along_x_y_and_z_at_300_k_w_per_m_k": [0.75, 0.815, 0.861], "by_temperature_w_per_m_k": {"100 K": 0.386, "150 K": 0.545, "200 K": 0.659, "250 K": 0.744, "300 K": 0.809, "400 K": 0.899, "500 K": 0.955, "600 K": 0.992}}, "dielectric_response": {"method": "Perturbation theory in r²SCAN+rVV10 by our DFT code, on a shifted 2×2×2 mesh, with the ions' part from the harmonic modes at Γ. One soft mode can dominate that part in a cell.", "known_error": "These weren't themselves checked against measurements. In 356 oxide cells both constants were a median 2% above those of a method in VASP, whose static constant erred by about 25% against measured oxides. That one was 1.6 to 1.8 times too high for five of nine films with much La or Zr, and only 0.4 to 0.6 of the four highest measured constants, those of Nb₂O₅, SrTa₂O₆, LaLuO₃ and a bismuth borate.", "electronic_dielectric_constant": 3.15, "static_dielectric_constant": 7.97, "mean_born_charges_e": {"N": -2.27, "O": -1.93, "Si": 3.31, "Zr": 4.4}}, "run_times": ["r²SCAN+rVV10 relaxation, perturbation theory with a field and Allen–Feldman sums in our DFT code (99 atoms): 435 s on 16 vCPUs (AMD EPYC)."]}